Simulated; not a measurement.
{"formula": "Rb", "space_group": "Im-3m", "property": "the elastic constants, and the bulk, shear and Young's moduli", "method": {"name": "small strains, starting from the crystal as relaxed in BLYP", "program": "our DFT code", "run_in": "BLYP", "as_run": ["Our DFT code strained the relaxed crystal, in BLYP."], "by_quantity": ["elastic constant C₁₁, elastic constant C₁₂, elastic constant C₁₃, elastic constant C₃₃, elastic constant C₄₄, elastic constant C₆₆: BLYP; from a calculation that gave no moduli"], "in_general": "The cell is strained slightly along each independent direction, its atoms are relaxed, and the elastic constants are read from the stresses, in the ground state's own method and magnetic order. The moduli are Hill's means for a dense polycrystal at 0 K. They say how a perfect crystal gives at first, and nothing of when it yields or breaks. Our DFT code, VASP or ABINIT gives the forces and stresses, and our own scripts fit the constants to them. Outside our DFT code they also relax the atoms, and they correct VASP's stress for its cutoff."}, "notes": ["Our DFT code strained the relaxed crystal, in BLYP."], "caution": "Some of these results are doubtful; see the notes after them.", "values": {"bulk_modulus_in_GPa": null, "shear_modulus_in_GPa": null, "Young's_modulus_in_GPa": null}, "structure": {"cell": {"a": 5.75}, "sites": [["Rb", "2a", 0, 0, 0]], "relaxed_in": "BLYP", "starting_structure": "a measured one from the Crystallography Open Database"}, "notes_on_the_results": {"notes": ["Elastic constants in GPa (atoms relaxed under strains of about 2%): C₁₁ = 2.4, C₁₂ = 2.4, C₄₄ = 1.5.", "Hill's mean would give a bulk modulus of 2.4 GPa and a shear modulus of 0.5 GPa. Those may be far off, and don't count as results, since a strain in the proportions ε₁ = ε₂ = −0.5, ε₃ = 1 costs too little to tell whether the crystal is mechanically stable."]}, "run_times": {"this_calculation": ["Our DFT code, BLYP relaxation in a fixed cell for the elastic constants, 2 runs (1 atom, 17×17×17 k-mesh, 1 step): 6 to 7 s each on 4 vCPUs (AMD EPYC)."]}}